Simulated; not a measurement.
{"formula": "K3Lu(PO4)2", "space_group": "P-3", "property": "Bader charges", "method": {"name": "r²SCAN, with Bader's analysis of the density", "program": "our DFT code", "known_error": "In our tests on over 100 crystals, our DFT code's and VASP's mean charges of an element differed by 0.01 e in the median, and by about 0.3 e at most, in perchlorates, where our DFT code's match a calculation with all the electrons."}, "notes": ["A Bader charge is not an oxidation state: in a salt it's usually smaller, and in an alloy it also counts how the atoms share the space.", "Our own script averages the atoms' charges, and gives any maximum of the density on a bond between two like atoms of a non-metal or metalloid to those atoms.", "The remaining notes are on the crystal's structure and ground state.", "The gap in r²SCAN is typically 20 to 30% too narrow, by our tests."], "values": {"mean_charges_e": {"K": 0.87, "Lu": 2.3, "P": 3.87, "O": -1.58}, "mean_basin_volumes_Å3": {"K": 18.9, "Lu": 11.8, "P": 2.8, "O": 16.4}}, "structure": {"cell": {"a": 9.627, "c": 7.666}, "sites": [["K", "1a", 0, 0, 0], ["K", "2d", "1/3", "2/3", 0.0094], ["K", "6g", 0.0016, 0.3345, 0.2516], ["Lu", "1b", 0, 0, 0.5], ["Lu", "2d", "1/3", "2/3", 0.535], ["P", "6g", 0.0128, 0.6723, 0.2662], ["O", "6g", 0.0085, 0.1867, 0.6693], ["O", "6g", 0.0719, 0.7021, 0.0796], ["O", "6g", 0.1396, 0.6624, 0.3835], ["O", "6g", 0.1498, 0.4853, 0.713]], "relaxed_in": "r²SCAN", "starting_structure": "a measured one from the Crystallography Open Database"}, "ground_state": {"method": "r²SCAN", "program": "our DFT code", "energy_above_hull_meV_per_atom": 0, "magnetic_order": "none"}, "run_times": {"this_property": ["Our DFT code, r²SCAN single point with Bader charges (42 atoms, 80 k-points): 33 s on 16 vCPUs (AMD EPYC)."]}}